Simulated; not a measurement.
{"title": "Ge (adatom) + Si (top layer) → Ge (top layer) + Si (adatom), on Si₀.₅Ge₀.₅(001)-2×1, strained to the lattice of Si (−2.0%), with its path", "sort": "an adatom's exchange into the top layer", "process": "epitaxy on Si₀.₅Ge₀.₅ from the vapour, or its doping, pretreatment or contamination", "equation": "Ge (adatom) + Si (top layer) → Ge (top layer) + Si (adatom)", "surface": "Si₀.₅Ge₀.₅(001)-2×1, strained to the lattice of Si (−2.0%): rows of dimers, eight to a cell. It is clean. Before the step it holds one adatom, in the lowest place that was found outside the top layer. The displaced atom ends wherever the lowest path that was found leaves it, which needn't be its own lowest place.", "series": [{"series": "an adatom's exchange into the top layer, as the crystal changes (dopant: Ge; face: (001)-2×1; cover: none; strain: that of growth on Si)", "what_changes": "the crystal", "here": "Si₀.₅Ge₀.₅"}, {"series": "an adatom's exchange into the top layer, as the dopant changes (crystal: Si₀.₅Ge₀.₅; face: (001)-2×1; cover: none; strain: that of growth on Si)", "what_changes": "the dopant", "here": "Ge"}], "method": {"slab": "The slab has 7 atomic layers, and was built, before its strain, at the weighted mean of the r²SCAN+rVV10 lattice constants of Si and Ge. Its atoms are in one fixed random arrangement, apart from the site's, and other arrangements would give other values. Its lowest two layers are held, as is the underside's ending of H. The top's reconstruction and cover were chosen, and weren't tested against others. For this record DFT relaxed all but the 64 held atoms of the slab's 145 (Ge₅₆Si₅₇H₃₂), in a periodic cell of 15.37 by 15.37 Å at 90° (2.36 nm²) that is 25 Å high.", "dft": "Plane-wave PAW DFT in our DFT code, with a cutoff of 510 eV (around which the plane waves fade out), the single k-point (0.25, 0.25), Gaussian smearing of 0.02 eV and a dipole correction. Structures were converged on r²SCAN+rVV10's own forces, to 0.03 eV/Å unless a doubt says otherwise, by our optimiser, in which a learned potential only chooses the next point. Each energy is then a single point with a search for lower electronic states, magnetic ones included. The values in HSE06-D3(BJ), rev-vdW-DF2 and RPBE are such single points on r²SCAN+rVV10's structures, and not those methods' own minima or saddles. RPBE has no dispersion term, so can put a state that dispersion binds, as it does a large adsorbed molecule, far too high.", "search": "Paths were searched with the potential PET-MAD (PET-MAD-S 1.6, learned from r²SCAN without spin), with D3(BJ) added. It relaxed 32 chains of images to 8 given ends, and found 32 paths, repeats included. 6 of the lowest paths were then tried in DFT. The record gives one that runs downhill from the gas if there is one, and otherwise the lowest, preferring those without side reactions. Each saddle has a negative curvature in DFT, and was followed down on both sides. A lower path, or another reaction altogether, may exist.", "zero_point_terms": "They are harmonic, from the vibrations of 6 atoms at and around the reacting bonds, with all the others held. Each is for r²SCAN+rVV10's own states, and needn't suit a method whose value is between others. ", "warnings": "The optimiser's points go through the program's interface for dynamics, which can warn of a trajectory's energy whenever the search jumps to an unrelated structure. A real change of electronic state at a given structure shows against its single point, and is then listed as a doubt."}, "known_errors": ["This sort of step hasn't been checked against measurements. Where 17 of our saddles' energies from the gas were set against experiments, mostly for small molecules on silicon and metals, r²SCAN+rVV10 was off by 0.38 eV on average (70% of their mean size), and too low in 16. On the same structures the error was 0.30 eV (55%) in rev-vdW-DF2, 0.28 eV (51%) in RPBE.", "In 94 random steps of this kind, a second search with two to four times the tries found a path more than 0.1 eV lower, or one with no barrier, in 6, where barriers averaged 1.0 eV. Six slower ones hadn't ended, and neither search can find a mechanism that wasn't among its routes.", "On our structures, mostly of non-metals, VASP's single points repeated 133 of r²SCAN+rVV10's barriers to 0.008 eV on average (1% of their mean size), and 159 reaction energies to 0.012 eV (1%). A finer k-mesh moved such values by under 0.01 eV on average (under 1%), and by 0.17 eV at most.", "Energies are electronic ones, extrapolated to no smearing, with no zero-point, thermal or entropy terms and no spin–orbit coupling. They hold for this slab and coverage, and the slab's size wasn't varied for this case."], "reacting_bonds": {"site_and_mechanism": "the Ge adatom takes a top Si atom's place, and pushes it out onto the surface"}, "outcome": "4 saddles were found on the path.", "values": [{"quantity": "barrier"}, {"quantity": "reverse barrier"}, {"quantity": "reaction energy", "definition": "The energy of the path's end less that of the surface before the step. It's negative where the step releases energy. The product is the minimum in which this path ends, and may not be the lowest.", "eV": {"r²SCAN+rVV10": 0.28, "HSE06-D3(BJ)": 0.28, "rev-vdW-DF2": 0.32, "RPBE": 0.35}, "agreement": "The slab's 3 methods with dispersion agree on the sign, and span 0.04 eV, or 14% of r²SCAN+rVV10's value. RPBE, without dispersion, has the same sign as r²SCAN+rVV10.", "zero_point_term_to_add_eV": {"r²SCAN+rVV10": -0.01}}], "notes": ["Some of this surface's bare mixed dimers have Si up, as a row's tilts were started alternating. ", "HSE06-D3(BJ)'s values are less sure, since the program warned of the surface before the step, saddle 1, saddle 2, saddle 3, saddle 4 and the path's end (dispersion reference change)."], "states": {"about": "All of these are r²SCAN+rVV10's, unless a key names another method. An atom's number is its place in the cell, and a bonded neighbour is any atom within about 1.3 times the sum of the covalent radii, which at a saddle can be a mere contact. Energies count from the surface before the step, with any arriving gas far away. An imaginary wavenumber is from DFT's curvature along a direction that the optimiser's model gave, so its size is a lower limit. Bader's charges are left out where their basins were doubtful, and on a slab with covalent bonds between like atoms, where their signs can mislead. Löwdin's are on another scale, and are too positive by the electrons that their orbitals miss, as their mean shows. Atoms' moments are Hirshfeld's. A slab's gap and edges are those of the whole thin slab at its k-points, surface states and underside included, so they aren't the material's own. Those points omit Γ, so they can overstate even the slab's gap, and serve only to compare states. The dipole is the whole cell's, and is positive where its positive end is on top.", "in_order": [{"state": "the surface before the step", "is": "a minimum", "energy_eV": 0.0, "bonded_neighbours_Å": {"Si15": "Si31 2.38, Si27 2.43, Ge145 2.42, Ge16 2.48", "Ge145": "Si15 2.42, Si11 2.47, Si27 2.53"}, "loewdin_charges_e": {"Si15": 0.09, "Ge145": 0.01, "mean of all atoms": 0.04}, "gap_eV": {"r²SCAN+rVV10": 0.71, "HSE06-D3(BJ)": 1.08}, "band_edges_from_the_vacuum_eV": {"r²SCAN+rVV10": {"highest_filled": -5.15, "lowest_empty": -4.44}, "HSE06-D3(BJ)": {"highest_filled": -5.27, "lowest_empty": -4.19}}, "dipole_e_Å": -0.2}, {"state": "the path's start", "is": "a minimum", "energy_eV": 0.0}, {"state": "saddle 1", "is": "a saddle", "energy_eV": 0.6, "imaginary_wavenumber_per_cm": 73, "bonded_neighbours_Å": {"Si15": "Si27 2.31, Si31 2.38, Ge145 2.45, Ge16 2.60", "Ge145": "Si15 2.45, Si11 2.60"}, "loewdin_charges_e": {"Si15": -0.01, "Ge145": 0.14, "mean of all atoms": 0.04}, "gap_eV": {"r²SCAN+rVV10": 0.57, "HSE06-D3(BJ)": 0.97}, "dipole_e_Å": -0.17, "other_bonds_since_the_reactants": "Si27–Ge145 parted"}, {"state": "intermediate 1", "is": "a minimum", "energy_eV": 0.4, "other_bonds_since_the_reactants": "Ge16–Ge145 formed, and Si27–Ge145 parted"}, {"state": "saddle 2", "is": "a saddle", "energy_eV": 1.17, "imaginary_wavenumber_per_cm": 119, "bonded_neighbours_Å": {"Si15": "Ge145 2.33, Si31 2.34, Si27 2.38", "Ge145": "Si15 2.33, Si11 2.60, Si27 2.73, Ge16 2.56"}, "loewdin_charges_e": {"Si15": -0.03, "Ge145": 0.09, "mean of all atoms": 0.04}, "moments_muB": {"cell": 0.0, "Si15": -0.21, "Si11": 0.19, "Ge16": -0.18}, "gap_eV": {"r²SCAN+rVV10": 0.28, "HSE06-D3(BJ)": 0.51}, "dipole_e_Å": -0.2, "other_bonds_since_the_reactants": "Ge16–Ge145 formed, and Si15–Ge16 parted"}, {"state": "intermediate 2", "is": "a minimum", "energy_eV": 0.99, "other_bonds_since_the_reactants": "Ge16–Ge145 formed, and Si15–Ge16 parted"}, {"state": "saddle 3", "is": "a saddle", "energy_eV": 1.03, "imaginary_wavenumber_per_cm": 67, "bonded_neighbours_Å": {"Si15": "Ge145 2.30, Si31 2.41, Si27 2.49", "Ge145": "Si15 2.30, Si27 2.63, Si11 2.92, Ge16 2.51"}, "loewdin_charges_e": {"Si15": -0.01, "Ge145": 0.21, "mean of all atoms": 0.04}, "gap_eV": {"r²SCAN+rVV10": 0.75, "HSE06-D3(BJ)": 1.12}, "dipole_e_Å": -0.22, "other_bonds_since_the_reactants": "Ge16–Ge145 formed, and Si15–Ge16 parted"}, {"state": "intermediate 3", "is": "a minimum", "energy_eV": 0.78, "other_bonds_since_the_reactants": "Ge16–Ge145 and Si31–Ge145 formed, and Si11–Ge145 and Si15–Ge16 parted"}, {"state": "saddle 4", "is": "a saddle", "energy_eV": 0.99, "imaginary_wavenumber_per_cm": 117, "bonded_neighbours_Å": {"Si15": "Ge145 2.24, Si31 2.44", "Ge145": "Si15 2.24, Si27 2.51, Si31 2.77, Ge16 2.48"}, "loewdin_charges_e": {"Si15": 0.16, "Ge145": 0.11, "mean of all atoms": 0.04}, "gap_eV": {"r²SCAN+rVV10": 0.79, "HSE06-D3(BJ)": 1.17}, "dipole_e_Å": -0.22, "other_bonds_since_the_reactants": "Ge16–Ge145 and Si31–Ge145 formed, and Si11–Ge145, Si15–Ge16 and Si15–Si27 parted"}, {"state": "the path's end", "is": "a minimum", "energy_eV": 0.28, "bonded_neighbours_Å": {"Si15": "Si3 2.38, Si31 2.42, Ge145 2.40", "Ge145": "Si15 2.40, Si27 2.44, Si31 2.53, Ge16 2.56"}, "loewdin_charges_e": {"Si15": 0.04, "Ge145": 0.01, "mean of all atoms": 0.04}, "gap_eV": {"r²SCAN+rVV10": 0.67, "HSE06-D3(BJ)": 1.04}, "dipole_e_Å": -0.2, "other_bonds_since_the_reactants": "Si3–Si15, Ge16–Ge145 and Si31–Ge145 formed, and Si11–Ge145, Si15–Ge16 and Si15–Si27 parted"}]}, "structures": {"about": "Positions in Å of the reacting groups and the atoms that hold them, with the vacuum along +z. The slab is periodic in its plane, so two bonded atoms may be printed a cell apart. The minima and saddles are r²SCAN+rVV10's.", "the path's start": "Si3 8.28 15.24 15.61; Si11 8.43 7.89 15.39; Si15 8.61 11.39 15.25; Ge16 11.06 11.46 15.70; Si27 7.80 9.60 13.83; Si31 7.88 13.38 14.16; Ge145 7.10 9.79 16.24", "saddle 1": "Si3 8.26 15.28 15.61; Si11 8.41 8.01 15.34; Si15 8.41 11.37 15.24; Ge16 10.96 11.36 15.72; Si27 7.90 9.67 13.77; Si31 7.86 13.43 14.17; Ge145 7.98 9.86 17.12", "saddle 2": "Si3 8.23 15.28 15.61; Si11 8.52 7.97 15.45; Si15 7.33 11.55 15.32; Ge16 11.45 11.22 15.73; Si27 7.84 9.68 13.94; Si31 7.80 13.50 14.10; Ge145 9.09 10.37 16.26", "saddle 3": "Si3 8.24 15.27 15.58; Si11 8.51 8.03 15.50; Si15 6.98 11.53 15.35; Ge16 11.57 11.22 15.74; Si27 7.83 9.68 13.93; Si31 7.79 13.44 14.12; Ge145 9.10 10.85 15.91", "saddle 4": "Si3 8.20 15.28 15.56; Si11 8.36 7.84 15.60; Si15 6.81 12.12 15.74; Ge16 11.40 11.44 15.70; Si27 7.90 9.63 14.11; Si31 7.81 13.52 14.01; Ge145 8.94 11.47 15.48", "the path's end": "Si3 8.38 15.21 15.37; Si11 8.36 7.85 15.60; Si15 7.08 13.36 16.13; Ge16 11.13 11.55 15.73; Si27 7.86 9.68 14.17; Si31 7.78 13.48 13.82; Ge145 8.61 11.67 15.37"}, "run_times": ["relaxations with the learned potential PET-MAD and D3(BJ), 5 runs (145 atoms): 67 to 383 s each on 8 vCPUs (AMD EPYC, Intel Xeon).", "r²SCAN+rVV10 relaxation in our DFT code, with the learned potential PET-MAD choosing the steps, 10 runs (145 atoms): 73 to 191 s each on 16 vCPUs (AMD EPYC, Intel Xeon).", "r²SCAN+rVV10 single point in our DFT code, with a search for lower electronic states, 28 runs (145 atoms): 168 to 1,404 s each on 16 vCPUs (AMD EPYC, Intel Xeon).", "search for the step's paths with the learned potential PET-MAD and D3(BJ) (145 atoms): 4,427 s on 16 vCPUs (Intel Xeon).", "r²SCAN+rVV10 search for saddles and their ends in our DFT code, with the learned potential PET-MAD choosing the steps, 2 runs (145 atoms): 17,444 to 34,447 s each on 16 vCPUs (AMD EPYC).", "rev-vdW-DF2 single point in our DFT code, with a search for lower electronic states (145 atoms): 103 s on 16 vCPUs (AMD EPYC).", "RPBE single point in our DFT code, with a search for lower electronic states (145 atoms): 123 s on 16 vCPUs (AMD EPYC).", "HSE06-D3(BJ) single point in our DFT code, with a search for lower electronic states (145 atoms): 2,311 s on 16 vCPUs (Intel Xeon).", "rev-vdW-DF2 single points on 5 structures in our DFT code, with a search for lower electronic states (145 atoms): 716 s on 16 vCPUs (AMD EPYC).", "RPBE single points on 5 structures in our DFT code, with a search for lower electronic states (145 atoms): 1,169 s on 16 vCPUs (AMD EPYC).", "HSE06-D3(BJ) single points on 5 structures in our DFT code, with a search for lower electronic states (145 atoms): 8,416 s on 32 vCPUs (Intel Xeon).", "r²SCAN+rVV10 force constants by finite differences in our DFT code, 6 runs (145 atoms): 552 to 10,465 s each on 16 vCPUs (AMD EPYC, Intel Xeon)."]}